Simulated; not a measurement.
{"formula": "YPTeS3", "space_group": "P-1", "property": "effective masses", "method": {"name": "r²SCAN+rVV10 without spin–orbit coupling or phonons, as the bare bands' conductivity masses, averaged over each edge's carriers at 300 K", "program": "The DFT code and BoltzTraP2 26.3.1", "known_error": "In our tests against HSE06 with spin–orbit coupling, r²SCAN's mean masses were 8% off for the electrons of 12 semiconductors and 13% off for the holes of nine, which were mostly too light."}, "notes": ["A carrier's mass is the harmonic mean over directions.", "The distance to the next band is the least at one k-point, among the states within 0.1 eV of the edge.", "Spin–orbit coupling on its heavy atoms can change the masses markedly.", "Coordinates of k are in the reciprocal axes of the conventional cell.", "The remaining notes are on the crystal's structure and ground state.", "Without spin–orbit coupling, a narrow gap in r²SCAN+rVV10 of a compound of Sb, Te, Hg or Tl can be too wide as well as too narrow."], "structure": {"cell": {"a": 6.617, "b": 6.625, "c": 7.436, "alpha": 87.25, "beta": 86.16, "gamma": 80.77}, "sites": [["Y", "2i", 0.2035, 0.2022, 0.0548], ["P", "2i", 0.305, 0.7577, 0.8054], ["Te", "2i", 0.3974, 0.2755, 0.3997], ["S", "2i", 0.0886, 0.0142, 0.7557], ["S", "2i", 0.1291, 0.5269, 0.7919], ["S", "2i", 0.3881, 0.7768, 0.067]], "relaxed_in": "r²SCAN+rVV10", "starting_structure": "a calculated one from the Open Quantum Materials Database"}, "values": {"electron_mass_mₑ": 0.81, "electron_masses_by_direction_mₑ": {"at 3° from [110]": 0.54, "at 7° from [1−1−1]": 0.75, "at 12° from [1−11]": 1.9}, "electron_mass_within_layers_mₑ": 0.69, "electron_density_of_states_mass_mₑ": 1.4, "effective_density_of_conduction_states_at_300_K_per_cm3": 4e+19, "conduction_bottom_at": "near k = (0.08, 0.01, 0.32)", "distance_to_the_next_conduction_band_eV": 0.53, "hole_mass_mₑ": 2.5, "hole_masses_by_direction_mₑ": {"at 7° from [01−1]": 1.9, "at 25° from the normal to the bc plane": 2.5, "at 6° from [111]": 3.7}, "hole_mass_within_layers_mₑ": 2.6, "hole_density_of_states_mass_mₑ": 3.7, "effective_density_of_valence_states_at_300_K_per_cm3": 1.8e+20, "valence_top_at": "zone-boundary point k = (0.5, 0, 0.5)", "distance_to_the_next_valence_band_eV": 0.69}, "ground_state": {"method": "r²SCAN+rVV10", "program": "dft", "energy_above_hull_meV_per_atom": 104, "magnetic_order": "none"}, "run_times": {"this_property": ["r²SCAN+rVV10 single point with band energies, 5 runs (12 atoms, 36 k-points): from 9 s (bands at 85 k-points) to 19 s (bands at 320 k-points) on 16 vCPUs (AMD EPYC), summing to 73 s.", "r²SCAN+rVV10 single point with band energies (12 atoms, 36 k-points, bands at 2 k-points): 9 s on 4 vCPUs (AMD EPYC).", "BoltzTraP2, band interpolation and Boltzmann transport (12 atoms, 4 bands, 594 irreducible k-points): 7 s on 4 vCPUs (AMD EPYC).", "Together these used 21 vCPU-minutes."]}}